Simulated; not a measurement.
{"formula": "CaGa2Te4", "space_group": "I-4", "property": "lattice thermal conductivity", "of": {"temperature_K": 300}, "method": {"name": "harmonic phonons by finite displacements in r²SCAN+rVV10", "program": "Our DFT code for the forces and phonopy 4.13 for the interpolation, with our own scripts for the force constants and sums", "known_error": "In our tests of r²SCAN, 11 of 136 crystals with a measured structure had an imaginary mode, and in 7 crystals whose lowest mode was at 20i to 73i cm⁻¹, VASP's lay within 9 cm⁻¹ of it."}, "notes": ["Wavevectors q are in the reciprocal axes of the conventional cell.", "The values leave out spin–orbit coupling.", "The remaining notes are on the crystal's structure and ground state.", "The gap in r²SCAN+rVV10 is typically 20 to 30% too narrow, by our tests.", "With spin–orbit coupling a gap in r²SCAN+rVV10 is usually too narrow, so it needn't be nearer the real one than the gap without."], "caution": "Some of these results are doubtful; see the notes after them.", "values": {"conductivity_W_per_m_K": null}, "structure": {"cell": {"a": 7.114, "c": 9.066}, "sites": [["Ca", "2a", 0, 0, 0], ["Ga", "2b", 0, 0, 0.5], ["Ga", "2c", 0, 0.5, 0.25], ["Te", "8g", 0.2121, 0.2216, 0.3434]], "relaxed_in": "r²SCAN+rVV10", "starting_structure": "a calculated one from the Open Quantum Materials Database"}, "ground_state": {"method": "r²SCAN+rVV10", "program": "our DFT code", "energy_above_hull_meV_per_atom": 75, "magnetic_order": "none"}, "notes_on_the_results": {"notes": ["No conductivity was calculated, since the Boltzmann equation needs every phonon to be real.", "There are imaginary modes at 2 of the 4 wavevectors that were calculated. The lowest calculated mode is 27i cm⁻¹ at the zone-boundary point q = (0, 0, 1). It has 49% of its kinetic energy on Ca and 45% on Te. Ca moves furthest. So the crystal would distort at 0 K, unless zero-point motion prevents it. Heat can make such a structure stable, which harmonic phonons can't show.", "The remaining notes are on the crystal's structure and ground state.", "Another structure of this formula, one built by analogy with a form of SrGa₂Te₄, in space group Cccm, lies 53 meV per atom below the crystal."]}, "run_times": {"this_property": ["Our DFT code, r²SCAN+rVV10 single point, 13 runs (7 atoms, 128 k-points): 10 to 54 s each on 4 vCPUs, summing to 7.2 min.", "Our DFT code, r²SCAN+rVV10 single point, 38 runs (14 atoms, 64 k-points): 11 to 38 s each on 16 vCPUs, summing to 15 min.", "Our DFT code, r²SCAN DFPT permittivity and Born charges with their ground state (7 atoms, 4×4×4 k-mesh, further k-points of its own for the field's response): 20 s on 16 vCPUs (Intel Xeon).", "phonopy, phonon spectrum and thermal properties from given force constants (7 atoms): 2 s on 4 vCPUs (Intel Xeon).", "phonopy, phonon density of states from given force constants (7 atoms): 1 s on 4 vCPUs (Intel Xeon).", "Together these used 4.5 vCPU-hours."]}}